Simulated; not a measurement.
{"formula": "CaAu6Zn2", "space_group": "P6/mmm", "property": "band gap", "method": {"name": "HSE06, without phonons or spin–orbit coupling", "program": "dft", "known_error": "In our tests HSE06 closed several narrow gaps, of up to 0.3 eV, and an optical one of 0.75 eV. A zero can also be false where the real crystal has a lower symmetry."}, "structure": {"cell": {"a": 5.568, "c": 7.07}, "sites": [["Ca", "1a", 0, 0, 0], ["Au", "6i", 0.5, 0, 0.2063], ["Zn", "2d", "1/3", "2/3", 0.5]], "relaxed_in": "r²SCAN", "starting_structure": "a calculated one from the Alexandria database"}, "values": {"band_gap_eV": 0.0, "band_gap_with_spin_orbit_eV": null}, "ground_state": {"method": "r²SCAN", "program": "dft", "energy_above_hull_meV_per_atom": 100, "band_gap_eV": 0.0, "band_gap_with_spin_orbit_eV": 0.0, "magnetic_order": "none"}, "notes_on_the_results": {"notes": ["HSE06 with spin–orbit coupling wasn't run, since so plain a metal would have no gap with it either."]}, "run_times": {"this_property": ["HSE06 single point with band energies (9 atoms, 100 k-points, bands at 7 k-points): 24 s on 16 vCPUs (AMD EPYC)."]}}